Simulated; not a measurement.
{"property": "formation energy and charge levels of a defect in a 2D semiconductor or insulator", "host": "monolayer SnS₂ (1T)", "formula": "SnS2", "defect": "P on a site of Sn", "symbol": "P_Sn", "series": ["Atoms on a site of Sn, in monolayer SnS₂, with what is put in changing", "Monolayers with P on the site of a cation, with the host changing"], "method": "Plane-wave PAW DFT in our DFT code, on a free-standing monolayer that repeats only in its plane, with no symmetry and no vibrations. r²SCAN+rVV10 made 63 rough relaxations in a cell of 36 sites at one k-point, from different sites, remade bonds, random moves and net spins, and from the lowest neutral shapes among 120 relaxations in the learned potential PET-MAD and in another. r²SCAN+rVV10 relaxed the lowest few at each charge in the main cell of 108 sites at Γ, and HSE06, which has no dispersion here, relaxed the lowest few of those, and each charge's shape at the next. r²SCAN+rVV10 also tried HSE06's lowest. rev-vdW-DF2 relaxed only r²SCAN+rVV10's lowest, or failing that HSE06's. Each of these three functionals has its own lattice, which is held. Forces were brought under 0.025 eV/Å. The charges from −2 to +2 were tried. The screened hybrid is a single point on HSE06's structure. It is r²SCAN with a share of exact exchange that follows the sheet's calculated screening, from 13% at short range to 100% at long range. Spin–orbit coupling is only in the values that name it, which are single points with any moment along the normal. Each listed charge's lowest state in the main cell was tested by our DFT code's search for lower electronic states. A charged cell is corrected to a lone defect by our own form of the dielectric-slab correction (after Komsa and others, Phys. Rev. X 4, 031044), with r²SCAN+rVV10's static polarisabilities and the far atoms' potentials.", "lab_check_and_known_error": "This kind missed its lab check for levels, sites and ionisation energies, and passed it for the type of doping. The levels were measured by tunnelling in Mo and W dichalcogenides on substrates, while these sheets are free, and are themselves uncertain by 0.1 to 0.35 eV. With spin–orbit shifts added, HSE06's one-electron levels missed 21 measured depths by 0.30 eV on average (14% of the gap, against a mark of 10%), mostly by being shallower, and ordered 87% of clearly different pairs rightly. Its charge transition levels missed 12 by 0.29 eV (15%), the screened hybrid's by 0.27 (14%), and both ordered only 55% rightly. HSE06 had the measured type of doping in 24 of 26 cases, and the site, shape or spin in 10 of 14, some of them measured on thicker crystals, and two hosts' ionisation energies missed by 3% on average. Before doubtful measurements were set aside those were 25 of 29, 10 of 15 and, for three hosts, 6%. No formation energy was checked against a measurement. In r²SCAN+rVV10, and mostly in Mo and W dichalcogenides, a cell about twice as large moved formation energies and levels by 0.02 eV on average (under 1% of the mean energy or gap), though a shallow carrier's can move by 0.2. In that functional VASP repeated 49 formation energies to 0.02 eV on average (0.7% of their mean size), and 99 levels to under 0.01 eV (0.3% of the gap). In 59 cases from across this kind, a search with three times the starts found an HSE06 state that was over 0.1 eV lower (4% of a typical gap) at 10 of 195 charges, by up to 0.85 eV, though at none in a Mo or W dichalcogenide.", "definitions": "A defect counts as named while its guests stay near their sites and no other atom leaves its own by most of a bond. Other defects of the same atoms, such as swaps, weren't searched in full. Charge transition levels are thermodynamic, between the lowest shapes and spins found at each charge, and include the weakly screened energy of charging a sheet in vacuum. Of the band gaps, only the screened hybrid's and G₀W₀'s have that energy too, so a level just beyond another method's edge (a negative depth) can be inside a free sheet's gap. The screened hybrid's depths can be a few tenths of an eV too large, as its gap is mostly wider than G₀W₀'s and lacks spin–orbit coupling. A substrate or a dielectric would narrow the gap, and make donors and acceptors shallower. A carrier spreads over the cell if its mean weight on the outer half of the atoms is over 60% of that on all. A charge that is only such a carrier isn't counted, and a method that doesn't hold a charge has no value for its levels. A defect that is positive at mid-gap acts as a donor, and one that is negative as an acceptor, while a neutral one may still be a deep trap. There two charges are given where a level lies within 0.1 eV, and a neutral defect's spread carrier counts as given up. The screening length is 2π times the in-plane polarisability. One-electron levels are Kohn–Sham eigenvalues above that method's valence band, aligned by the far atoms with no charge correction. They're among the ten bands on either side of the last filled one, less those that spread over the cell. Without spin or spin–orbit coupling each holds two electrons. HSE06's solid reservoirs have r²SCAN+rVV10's cells, which are scaled to its own minimum unless they hold layers, chains or molecules. In a limit that is rich in one of the host's elements, the monolayer sets the other's, and no further compound is considered. A method in which the monolayer is unstable against its elements has no such limits. Heights count from the bent sheet, and nearest atoms are in Å from the defect's middle, with z along the normal. Moments are Hirshfeld's. A small v is a vacancy.", "notes": ["P_Sn(+1) is counted, in r²SCAN+rVV10 and the runs that start from it, with another shape. There: One P lies on a site of Sn, with 6 S at 2.31 Å. Around a taken site of Sn, S–S has closed from 3.66 to 3.20 Å (×4) and S–S has closed from 3.66 to 3.21 Å (×2).", "At the charge -2, r²SCAN+rVV10 didn't hold a further electron at the defect.", "In the screened hybrid the charge +2 isn't listed as stable, since it's the lowest only at Fermi levels where the perfect sheet itself traps carriers, or within 0.05 eV of those."], "host_values": {"lattice_constants_Å": {"HSE06": [3.66], "r²SCAN+rVV10": [3.655], "rev-vdW-DF2": [3.683]}, "bonds_in_HSE06_Å": {"Sn–S": [2.56]}, "band_gap_eV": {"HSE06": 2.52, "screened hybrid": 3.58, "r²SCAN+rVV10": 1.95, "rev-vdW-DF2": 1.48, "r²SCAN+rVV10 with spin–orbit coupling": 1.96, "G₀W₀ from r²SCAN, on HSE06's structure": 3.38}, "valence_band_from_the_vacuum_eV": {"HSE06": -7.44, "screened hybrid": -8.03, "r²SCAN+rVV10": -7.11, "rev-vdW-DF2": -6.95, "r²SCAN+rVV10 with spin–orbit coupling": -7.11}, "static_screening_length_in_r²SCAN+rVV10_Å": 46.2, "carriers_trapped_by_the_perfect_sheet": {"about": "In the same cells and methods, the sheet with no defect was searched for a pair of holes or of electrons that traps itself, from joined atoms and broken bonds, and in HSE06 for a single carrier, from a few distortions. A positive depth means that they are lower trapped than in the band, and a negative one that the state is metastable. No barrier to trapping was calculated, and none of this was checked against a measurement.", "states": [{"carriers": "two holes", "structure_in_HSE06": "Of the host's atoms, these have drawn together: S–S from 3.66 to 2.11 Å. Of the host's atoms, these have drawn apart: S–Sn from 2.56 to 3.73 Å and S–Sn from 2.56 to 3.74 Å. The sheet bends by 0.2 Å across the cell.", "transition": "(+2/0)", "above_the_valence_band_eV": {"HSE06": 0.08, "screened hybrid": 0.51, "r²SCAN+rVV10": -0.37}}]}, "formation_energy_eV_per_formula_unit": {"HSE06": -1.36, "r²SCAN+rVV10": -1.38, "rev-vdW-DF2": -1.11}}, "formation_energy_when_neutral_eV": {"from black P and α-Sn": {"HSE06": 2.27, "r²SCAN+rVV10": 2.23, "rev-vdW-DF2": 1.84}, "on the two limits": "They are lower bounds, since a guest's own compounds with the host's elements may form first, which can raise them by several eV.", "Sn-rich, with P from black P": {"HSE06": 2.27, "r²SCAN+rVV10": 2.23, "rev-vdW-DF2": 1.84}, "S-rich, with P from black P": {"HSE06": 0.91, "r²SCAN+rVV10": 0.85, "rev-vdW-DF2": 0.73}}, "charge_with_the_Fermi_level_at_mid_gap": {"HSE06": "+1", "screened hybrid": "+1", "r²SCAN+rVV10": "+1 or 0", "rev-vdW-DF2": "+1 or 0"}, "charges_stable_within_the_gap": {"HSE06": [1, 0, -1], "screened hybrid": [1, 0, -1]}, "charge_transition_levels": [{"transition": "(+2/+1)", "from_the_vacuum_eV": {"HSE06": -7.8, "screened hybrid": -7.88, "r²SCAN+rVV10": -7.91, "rev-vdW-DF2": -7.77, "r²SCAN+rVV10 with spin–orbit coupling": -7.91}, "above_the_valence_band_eV": {"HSE06": -0.36, "screened hybrid": 0.15, "r²SCAN+rVV10": -0.8, "rev-vdW-DF2": -0.83, "r²SCAN+rVV10 with spin–orbit coupling": -0.8}, "below_the_conduction_band_eV": {"HSE06": 2.88, "screened hybrid": 3.44, "r²SCAN+rVV10": 2.75, "rev-vdW-DF2": 2.31, "r²SCAN+rVV10 with spin–orbit coupling": 2.75}, "notes_on_the_results": {"caution": ["In HSE06 and the screened hybrid the perfect sheet's own level for trapped holes is deeper than this one or within 0.2 eV of it, so in this step the defect holds them little better, if at all. At the charge +1, r²SCAN+rVV10 has another shape or spin than HSE06, and rev-vdW-DF2 starts from that."]}}, {"transition": "(+1/0)", "caution": "Some of these results are doubtful; see the notes after them.", "from_the_vacuum_eV": {"HSE06": -5.93, "screened hybrid": -6.08, "r²SCAN+rVV10": -6.11, "rev-vdW-DF2": -6.22, "r²SCAN+rVV10 with spin–orbit coupling": -6.11}, "above_the_valence_band_eV": {"HSE06": 1.51, "screened hybrid": 1.94, "r²SCAN+rVV10": 1.0, "rev-vdW-DF2": 0.73, "r²SCAN+rVV10 with spin–orbit coupling": 1.0}, "below_the_conduction_band_eV": {"HSE06": 1.01, "screened hybrid": 1.64, "r²SCAN+rVV10": 0.95, "rev-vdW-DF2": 0.76, "r²SCAN+rVV10 with spin–orbit coupling": 0.96}, "notes_on_the_results": {"caution": ["At the charge +1, r²SCAN+rVV10 has another shape or spin than HSE06, and rev-vdW-DF2 starts from that."]}}, {"transition": "(0/-1)", "from_the_vacuum_eV": {"HSE06": -5.59, "screened hybrid": -5.62, "r²SCAN+rVV10": -5.52, "rev-vdW-DF2": -5.66, "r²SCAN+rVV10 with spin–orbit coupling": -5.52}, "above_the_valence_band_eV": {"HSE06": 1.85, "screened hybrid": 2.41, "r²SCAN+rVV10": 1.6, "rev-vdW-DF2": 1.29, "r²SCAN+rVV10 with spin–orbit coupling": 1.59}, "below_the_conduction_band_eV": {"HSE06": 0.67, "screened hybrid": 1.17, "r²SCAN+rVV10": 0.36, "rev-vdW-DF2": 0.2, "r²SCAN+rVV10 with spin–orbit coupling": 0.36}}], "agreement_of_the_methods": "HSE06, r²SCAN+rVV10 and rev-vdW-DF2 agree on the sign of the formation energy from the elements, and span 0.43 eV, or 19% of the largest. HSE06, screened hybrid, r²SCAN+rVV10 and rev-vdW-DF2 agree on its charge at mid-gap, though a level lies close to there. From the vacuum, the 4 functionals' (+2/+1) levels span 0.14 eV, or 6% of HSE06's gap. From the vacuum, the 4 functionals' (+1/0) levels span 0.29 eV, or 11% of HSE06's gap. From the vacuum, the 4 functionals' (0/-1) levels span 0.14 eV, or 6% of HSE06's gap.", "states": [{"charge": 2, "method": "HSE06", "net_spin_μB": 1, "structure": "One S lies 0.39 Å inwards and 1.00 Å sideways from a site of S, with 1 P at 2.07 Å and 1 Sn at 2.82 Å. From it, that site's other neighbours are 1 Sn at 3.37 Å. One P lies 0.87 Å along the normal and 0.36 Å sideways from a site of Sn, with 4 S at 2.05 (×2) and 2.07 (×2) Å. From it, that site's other neighbours are 2 S at 3.38 and 3.63 Å. Around a taken site of Sn, S–S has closed from 3.66 to 3.20 Å. Those two sites are 2.57 Å apart. Of the host's atoms, these have drawn apart: S–Sn from 2.56 to 3.05 Å and S–Sn from 2.56 to 3.19 Å. The sheet bends by 0.3 Å across the cell.", "largest_moments_μB": ["S 0.55", "S 0.26"], "Bader_charges_e": ["S -0.57", "P +1.46"], "one_electron_levels_in_the_gap_eV": {"HSE06": ["0.11: up, filled, 94% on S, 6% on Sn", "0.11: down, filled, 93% on S, 6% on Sn", "1.56: down, empty, 90% on S, 9% on Sn"], "r²SCAN+rVV10 with spin–orbit coupling": ["0.15 (×2): filled", "0.75: empty", "1.79: empty"]}, "charge_correction_eV": 2.38, "nearest_atoms": ["S -0.08 0.42 1.04", "P 0.08 -0.42 -0.85", "S 0.17 -2.42 -1.25", "S 1.84 0.28 -1.67", "S -1.64 0.27 -1.77", "Sn -1.70 2.39 -0.17", "S -1.82 -1.69 1.64", "S 2.22 -1.83 1.71", "Sn 2.20 2.49 -0.33", "S 3.71 1.41 1.34", "S -3.44 1.39 1.34", "S -1.57 4.39 1.37", "S 2.05 4.41 1.31", "S 0.20 3.39 -1.51", "Sn -1.65 -3.82 0.20", "Sn 2.24 -3.90 0.44", "Sn 4.00 -0.90 0.35", "Sn -3.59 -0.79 0.07"]}, {"charge": 1, "method": "HSE06", "net_spin_μB": 0, "structure": "One P lies 0.85 Å along the normal and 0.42 Å sideways from a site of Sn, with 4 S at 2.06 (×3) and 2.13 Å. From it, that site's other neighbours are 2 S at 3.57 Å. Of the host's atoms, these have drawn apart: S–Sn from 2.56 to 3.11 Å and S–Sn from 2.56 to 3.12 Å. The sheet bends by 0.3 Å across the cell.", "Bader_charges_e": ["P +1.41"], "one_electron_levels_in_the_gap_eV": {"HSE06": ["0.07: filled, 93% on S, 6% on Sn", "0.21: filled, 94% on S, 6% on Sn"], "r²SCAN+rVV10 with spin–orbit coupling": ["1.52 (×2): empty"]}, "charge_correction_eV": 0.59, "nearest_atoms": ["P 0.00 0.00 -0.84", "S 0.00 1.16 0.94", "S 0.00 -2.03 -1.12", "S 1.75 0.61 -1.73", "S -1.75 0.61 -1.73", "S 2.03 -1.44 1.73", "S -2.02 -1.44 1.73", "Sn -1.87 2.74 -0.23", "Sn 1.87 2.74 -0.23", "Sn 1.96 -3.49 0.42", "Sn -1.96 -3.49 0.42", "Sn 3.79 -0.53 0.33", "Sn -3.78 -0.53 0.33", "S 0.00 3.80 -1.59"], "next_states_found": [{"higher_by_eV": {"HSE06": 0.03}, "net_spin_μB": 0, "structure": "One P lies on a site of Sn, with 6 S at 2.29 Å. Around a taken site of Sn, S–S has closed from 3.66 to 3.19 Å (×6)."}]}, {"charge": 0, "method": "HSE06", "net_spin_μB": 1, "structure": "One P lies on a site of Sn, with 6 S at 2.38 (×2), 2.40 (×2) and 2.42 (×2) Å.", "largest_moments_μB": ["P 0.16", "S 0.12", "S 0.12", "S 0.12", "S 0.12", "S 0.11", "S 0.11"], "Bader_charges_e": ["P +0.93"], "one_electron_levels_in_the_gap_eV": {"HSE06": ["1.32: up, filled, 76% on S, 17% on P, 7% on Sn", "2.11: down, empty, 73% on S, 15% on P, 12% on Sn"], "r²SCAN+rVV10 with spin–orbit coupling": ["1.10: filled", "1.49: empty"]}, "nearest_atoms": ["P 0.00 0.00 0.00", "S 0.00 -1.93 -1.38", "S 1.67 0.97 -1.39", "S -1.69 0.98 -1.39", "S 1.68 -0.97 1.41", "S -1.69 -0.97 1.41", "S 0.00 1.96 1.41", "Sn 1.80 -3.11 0.01", "Sn 3.60 0.00 0.01", "Sn -1.80 3.12 0.01", "Sn -1.81 -3.11 0.02", "Sn 1.79 3.13 0.01", "Sn -3.61 0.00 0.01"], "next_states_found": [{"higher_by_eV": {"HSE06": 0.5}, "net_spin_μB": 1, "structure": "One P lies 0.86 Å along the normal and 0.37 Å sideways from a site of Sn, with 4 S at 2.04, 2.08 (×2) and 2.09 Å. From it, that site's other neighbours are 2 S at 3.56 and 3.58 Å. Around a taken site of Sn, S–S has closed from 3.66 to 3.20 Å. Of the host's atoms, these have drawn apart: S–Sn from 2.56 to 3.02 Å (×2). The sheet bends by 0.3 Å across the cell."}]}, {"charge": -1, "method": "HSE06", "net_spin_μB": 0, "structure": "One P lies 0.28 Å along the normal from a site of Sn, with 3 S at 2.23 Å. From it, that site's other neighbours are 3 S at 2.94 Å. The sheet bends by 0.2 Å across the cell.", "Bader_charges_e": ["P +0.88"], "one_electron_levels_in_the_gap_eV": {"HSE06": ["0.25 (×2): filled, 92% on S, 6% on Sn", "1.03: filled, 73% on S, 20% on P, 6% on Sn"], "r²SCAN+rVV10 with spin–orbit coupling": ["0.18 (×4): filled", "1.05 (×2): filled"]}, "charge_correction_eV": 0.61, "nearest_atoms": ["P 0.00 0.00 -0.09", "S 1.65 0.96 -1.24", "S 0.00 -1.91 -1.24", "S -1.65 0.96 -1.24", "S 2.00 -1.16 1.72", "S -2.00 -1.16 1.72", "S 0.00 2.31 1.73", "Sn -1.75 3.15 0.24", "Sn 1.75 3.15 0.23", "Sn -3.60 -0.06 0.23", "Sn 1.85 -3.09 0.23", "Sn 3.60 -0.06 0.23", "Sn -1.85 -3.09 0.23"]}], "lowest_neutral_shapes_of_the_search": [{"method": "r²SCAN+rVV10, roughly, in the small cell", "above_the_lowest_eV": 0.0, "net_spin_μB": 1, "structure": "One P lies on a site of Sn, with 6 S at 2.42 (×5) and 2.43 Å."}, {"method": "r²SCAN+rVV10, roughly, in the small cell", "above_the_lowest_eV": 0.84, "net_spin_μB": 1, "structure": "One P lies 0.87 Å along the normal and 0.38 Å sideways from a site of Sn, with 4 S at 2.04, 2.08 and 2.10 (×2) Å. From it, that site's other neighbours are 2 S at 3.53 and 3.55 Å. Around a taken site of Sn, S–S has closed from 3.66 to 3.22 Å."}, {"method": "r²SCAN+rVV10, roughly, in the small cell", "above_the_lowest_eV": 1.25, "net_spin_μB": 1, "structure": "One P lies 0.64 Å sideways from a site of Sn, with 4 S at 2.05, 2.08, 2.10 and 2.12 Å. From it, that site's other neighbours are 2 S at 3.32 and 3.40 Å. Around a taken site of Sn, S–S has closed from 3.66 to 3.14 Å and S–S has closed from 3.66 to 3.17 Å."}, {"method": "r²SCAN+rVV10, roughly, in the small cell", "above_the_lowest_eV": 1.85, "net_spin_μB": 1, "structure": "One S lies 0.57 Å beyond the sheet's outer plane of atoms, bridging two atoms, with 1 P at 2.04 Å and 1 S at 2.08 Å. One P lies 1.31 Å along the normal and 1.19 Å sideways from a site of Sn, with 3 S at 2.04, 2.08 and 2.17 Å. From it, that site's other neighbours are 3 S at 3.63, 3.97 and 4.10 Å. A site of S is empty, and around it Sn–Sn is 3.95 Å, against 3.66 Å in the perfect sheet. Those two sites are 2.58 Å apart. The sheet bends by 0.2 Å across the cell."}], "run_times": ["r²SCAN+rVV10 single point in our DFT code (36 atoms): 12 s on 4 vCPUs (AMD EPYC).", "r²SCAN+rVV10 rough relaxations of the search, up to eight in turn, in our DFT code, 15 runs (36 atoms): 23 to 1,782 s each on 4 vCPUs (AMD EPYC, Intel Xeon).", "relaxations with a learned potential, and not DFT (36 atoms): 10 s on one shared H100.", "relaxations with the learned potential PET-MAD, and not DFT (36 atoms): 66 s on 16 vCPUs (Intel Xeon).", "r²SCAN+rVV10 single point in our DFT code, 6 runs (108 atoms): 25 to 164 s each on 16 vCPUs (AMD EPYC).", "r²SCAN+rVV10 relaxation in our DFT code, 10 runs (108 atoms): 74 to 604 s each on 16 vCPUs (AMD EPYC, AMD EPYC 9755, Intel Xeon).", "HSE06 single point in our DFT code (108 atoms): 14 s on one H100.", "HSE06 relaxation in our DFT code, 13 runs (108 atoms): 12 to 35 s each on one H100.", "HSE06 search for a lower electronic state in our DFT code, 5 runs (108 atoms): 26 to 47 s each on one H100.", "r²SCAN+rVV10 search for a lower electronic state in our DFT code, 4 runs (108 atoms): 90 to 212 s each on 16 vCPUs (AMD EPYC, Intel Xeon).", "screened hybrid single point in our DFT code (108 atoms): 26 s on one H200.", "screened hybrid single point with a search for a lower electronic state in our DFT code, 4 runs (108 atoms): 38 to 85 s each on one H100.", "rev-vdW-DF2 single point in our DFT code (108 atoms): 23 s on 16 vCPUs (AMD EPYC).", "rev-vdW-DF2 relaxation with a search for a lower electronic state in our DFT code, 4 runs (108 atoms): 61 to 1,126 s each on 16 vCPUs (AMD EPYC, Intel Xeon).", "r²SCAN+rVV10 spin–orbit single point in our DFT code (108 atoms): 13 s on one H200.", "r²SCAN+rVV10 spin–orbit single point with a search for a lower electronic state in our DFT code, 4 runs (108 atoms): 11 to 26 s each on one H100."]}